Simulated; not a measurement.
{"formula": "Sr2VS4", "space_group": "Pnn2", "property": "effective masses", "method": {"name": "r²SCAN+rVV10 without spin–orbit coupling or phonons, as the bare bands' conductivity masses, averaged over each edge's carriers at 300 K", "program": "The DFT code and BoltzTraP2 26.3.1"}, "notes": ["A carrier's mass is the harmonic mean over directions.", "The distance to the next band is the least at one k-point, among the states within 0.1 eV of the edge.", "A density-of-states mass is that of one band with both spins which would hold as many carriers.", "The moments are held in their order, which a real crystal may have lost at 300 K. Another order, even of nearly the same energy, can halve or double a heavy mass.", "Coordinates of k are in the reciprocal axes of the conventional cell.", "The remaining notes are on the crystal's structure and ground state.", "Without a U, the gap in r²SCAN+rVV10 of a compound with moments on an open d shell can be several times too narrow.", "r²SCAN+rVV10 can choose the wrong magnetic order, or give one to a crystal that really has none."], "caution": "Some of these results are doubtful; see the notes after them.", "values": {"electron_mass_mₑ": 6.8, "electron_masses_by_direction_mₑ": {"along b": 4.8, "along a": 6.4, "along c": 13}, "electron_density_of_states_mass_mₑ": 5.0, "effective_density_of_conduction_states_at_300_K_per_cm3": 2.8e+20, "conduction_bottom_at": "zone-boundary point k = (0.5, 0.5, 0.5)", "distance_to_the_next_conduction_band_of_its_spin_eV": 0.0, "distance_to_the_conduction_bottom_of_the_other_spin_eV": 0.65, "hole_mass_mₑ": 8.0, "hole_masses_by_direction_mₑ": {"along c": 5.9, "along a": 7.3, "along b": 15}, "hole_density_of_states_mass_mₑ": 6.9, "effective_density_of_valence_states_at_300_K_per_cm3": 4.6e+20, "valence_top_at": "zone-boundary point k = (0.5, 0.5, 0.5)", "distance_to_the_next_valence_band_of_its_spin_eV": 0.0, "distance_to_the_valence_top_of_the_other_spin_eV": 1.48}, "structure": {"cell": {"a": 9.695, "b": 10.181, "c": 7.206}, "sites": [["Sr", "2a", 0, 0, 0], ["Sr", "2b", 0, 0.5, 0.449], ["Sr", "4c", 0.2456, 0.1903, 0.527], ["V", "4c", 0.2447, 0.7751, 0.5187], ["S", "4c", 0.0605, 0.784, 0.3365], ["S", "4c", 0.0666, 0.2761, 0.8515], ["S", "4c", 0.2388, 0.5817, 0.6611], ["S", "4c", 0.2403, 0.9313, 0.7353]], "relaxed_in": "r²SCAN+rVV10", "starting_structure": "a calculated one from the Open Quantum Materials Database"}, "ground_state": {"method": "r²SCAN+rVV10", "program": "dft", "energy_above_hull_meV_per_atom": 92, "magnetic_order": "ferromagnetic", "kind_of_order_is_decided_in_this_method": false}, "notes_on_the_results": {"notes": ["HSE06 puts the conduction bottom at Γ, so the electrons' masses may differ from these.", "HSE06 puts the valence top at Γ, so the holes' masses may differ from these.", "The gap of these bands, 0.33 eV, is well under HSE06's, 1.77, but HSE06 can overstate the gaps of such compounds, so either may be the nearer.", "The real crystal may be a metal, without these band edges.", "The remaining notes are on the crystal's structure and ground state.", "The crystal's relaxation began in space group Ama2 with 14 atoms in the primitive cell, and didn't keep that symmetry."], "on_the_method": {"known_error": "We have no test on magnets or on bands as narrow as its electrons' and holes', whose masses depend strongly on the functional, and whose real carriers often hop as small polarons."}}, "run_times": {"this_property": ["r²SCAN+rVV10 single point with band energies, 7 runs (28 atoms, 54 k-points, spin-polarised): from 40 s (bands at 1 k-point) to 5.2 min (bands at 320 k-points) on 16 vCPUs (AMD EPYC), summing to 19 min.", "BoltzTraP2, band interpolation and Boltzmann transport (28 atoms, 8 bands, 430 irreducible k-points): 7 s on 4 vCPUs (Intel Xeon).", "Together these used 4.9 vCPU-hours."]}}